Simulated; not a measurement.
{"formula": "BaRhIrB2", "space_group": "I-4m2", "property": "Mössbauer parameters", "of": {"nucleus": "193Ir"}, "method": {"name": "r²SCAN", "program": "dft", "known_error": "These runs use's own PAW data, which differ from the ground state's."}, "notes": ["Spin–orbit coupling is left out, which can move the gradients at and beside Ir. In our tests it moved some heavy elements' by next to nothing, and Bi's in Bi₂Se₃ by over half."], "structure": {"cell": {"a": 3.925, "c": 11.448}, "sites": [["Ba", "2a", 0, 0, 0], ["Rh", "2c", 0, 0.5, 0.25], ["Ir", "2d", 0, 0.5, 0.75], ["B", "4e", 0, 0, 0.3169]], "relaxed_in": "r²SCAN", "starting_structure": "a calculated one from the Alexandria database"}, "values": {"sites": {"Ir": {"isomer_shift_mm_per_s": 0.5, "quadrupole_splitting_mm_per_s": 5.04, "Vzz_1e21_V_per_m2": 32.7, "asymmetry": 0, "Vzz_axis": "along c"}}}, "ground_state": {"method": "r²SCAN", "program": "dft", "energy_above_hull_meV_per_atom": 0, "magnetic_order": "none"}, "notes_on_the_results": {"notes": ["The parameters are for atoms at rest. Velocities are for the γ ray of 73 keV. The splitting has the sign of eQVzz, for the ground level's tabulated quadrupole moment Q of +751 mb (Stone, IAEA, INDC(NDS)-0833, 2021).", "By Löwdin's projections in the DFT code, Ir's d orbitals hold 7.82 electrons, and dxy + dx²−y² − (dxz + dyz)/2 − dz² is −0.32, with z along the axis of Vzz. These counts move charge from anions to cations, so they compare only between sites with like neighbours, and to about 0.03 electron. A positive imbalance makes Vzz more positive, but uneven p orbitals, which aren't counted, often outweigh it.", "The isomer shift is against Ir metal, from the density at the nucleus by a straight line that is fitted to the measured shifts of 7 sites. So few sites make the known error itself unsure, and five of them are complex ions, which we calculated in salts of our own choice."]}, "run_times": {"this_property": ["r²SCAN single point with electric field gradients (5 atoms, 4,608 k-points): 37 s on 4 vCPUs (Intel Xeon).", "r²SCAN single point with electric field gradients on a coarser k-mesh as a check (5 atoms, 2,048 k-points): 20 s on 4 vCPUs (Intel Xeon).", "r²SCAN single point (5 atoms, 972 k-points): 12 s on 4 vCPUs (AMD EPYC).", "Together these used 4.6 vCPU-minutes."]}}